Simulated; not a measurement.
{"formula": "EuO", "space_group": "Fm-3m", "property": "sound speeds, the Debye temperature, and rough estimates of the thermal conductivity", "method": {"name": "Christoffel's equation for sound, starting from the crystal as relaxed in r²SCAN+D4", "program": "dft", "run_in": "r²SCAN+D4", "by_quantity": ["Debye temperature, longitudinal speed of sound, transverse speed of sound: r²SCAN+D4, from the elastic constants"], "in_general": "The elastic constants, from strained cells in the ground state's own method, give the speeds and the Debye temperature. Cahill's model gives the conductivity of a glass, and Slack's formula a rough one for the crystal, with no scattering calculated and the anharmonicity guessed from Poisson's ratio. In our test on 51 measured crystals, with r²SCAN's elastic constants, Slack's was typically off by a factor of 2.6, either way. The ground state's own program gives the stresses. Our own scripts fit the elastic constants to them, and apply the published formulas.", "caveats": ["The ground state's runs didn't search the filling of the open d or f shell, so a state of lower energy, perhaps with a gap, may have been missed."]}, "values": {"longitudinal_sound_speed_of_a_polycrystal_in_km/s": 4.73, "shear_sound_speed_of_a_polycrystal_in_km/s": 2.76, "Debye_mean_of_the_sound_speeds_in_km/s": 3.05, "highest_sound_speed_in_any_direction_in_km/s": 5.05, "lowest_sound_speed_in_any_direction_in_km/s": 2.52, "acoustic_impedance_of_a_polycrystal_in_MRayl": 41.4, "Debye_temperature_from_the_elastic_constants_in_K": 361, "least_lattice_thermal_conductivity_at_300_K_by_Cahill's_model_in_W/(m_K)": 0.82, "lattice_thermal_conductivity_at_300_K_by_Slack's_formula_in_W/(m_K)": null}, "structure": {"cell": {"a": 5.034}, "sites": [["Eu", "4a", 0, 0, 0], ["O", "4b", 0.5, 0.5, 0.5]], "relaxed_in": "r²SCAN+D4", "starting_structure": "a measured one from the Crystallography Open Database"}, "notes_on_the_results": {"notes": ["Sound, from the elastic constants by the DFT code's r²SCAN+D4: in a polycrystal 4.73 km/s lengthwise and 2.76 in shear, from a bulk modulus of 107 GPa, a shear modulus of 66.7 GPa and a density of 8.75 g/cm³. Its acoustic impedance is 41.4 MRayl.", "The three waves' speeds in km/s are 5.05, 2.52 and 2.52 along a. Over all directions they range from 2.52 to 5.05.", "Debye temperature: 361 K, from a mean speed of 3.05 km/s, which is over the single crystal's directions and weights the slowest waves most.", "Cahill's model gives 0.82 W/(m K) at 300 K for the conductivity that its lattice would have as a glass, which is roughly the least that it could have.", "In r²SCAN+D4 it is a metal, whose electrons carry and scatter heat, so Slack's estimate is left out.", "A scan of these strained cells with the program dftd4 found no sharp step in D4."]}, "run_times": {"this_calculation": ["r²SCAN+D4 relaxation in a fixed cell for the elastic constants, 3 runs (2 atoms, 23×23×23 k-mesh, spin-polarised, 1 step): 9 to 78 s each on 16 vCPUs (Intel Xeon), summing to 2.0 min.", "dftd4, D4 dispersion coefficients under strain (2 atoms): 1 s on 4 vCPUs (Intel Xeon).", "Together these used 32 vCPU-minutes."]}}